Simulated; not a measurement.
{"formula": "RaBrF", "space_group": "P4/nmm", "property": "electric field gradients and quadrupole couplings", "method": {"name": "r²SCAN+rVV10", "program": "dft", "known_error": "In our tests on 74 crystals, 83 quadrupole couplings of various elements lay typically 10% from the measured ones, and within 25% four times in five, though small ones can be far off."}, "notes": ["The gradients are for atoms at rest. Vzz is the tensor's principal value of largest size. A coupling is the size of eQVzz/h, for the isotope's tabulated quadrupole moment Q (Stone, IAEA, INDC(NDS)-0833, 2021).", "We haven't compared a gradient at Ra with measurement, so the known error doesn't cover it.", "The values leave out spin–orbit coupling.", "The remaining notes are on the crystal's structure and ground state.", "Nearly all the compounds of Ra from which the hull is built are copies of like elements' compounds, so a missing competing phase is likelier than usual.", "The gap of a halide in r²SCAN+rVV10 is typically 25 to 35% too narrow, by our tests.", "With spin–orbit coupling a gap in r²SCAN+rVV10 is usually too narrow, so it needn't be nearer the real one than the gap without."], "structure": {"origin_choice": 2, "cell": {"a": 4.645, "c": 7.5}, "sites": [["Ra", "2c", 0.25, 0.25, 0.1925], ["Br", "2c", 0.25, 0.25, 0.6537], ["F", "2a", 0.75, 0.25, 0]], "relaxed_in": "r²SCAN+rVV10", "starting_structure": "a guess, made by putting other elements into another crystal's structure, with its cell estimated from like compounds, by learned potentials and a fit to DFT's volumes"}, "values": {"sites": {"Ra": {"Vzz_1e21_V_per_m2": 7.33, "asymmetry": 0.0}, "Br": {"Vzz_1e21_V_per_m2": -1.42, "asymmetry": 0.0, "Vzz_axis": "along c (towards a neighbouring Ra)", "isotope": "79Br", "quadrupole_coupling_size_MHz": 10.6, "highest_NQR_line_MHz": 5.31}, "F": {"Vzz_1e21_V_per_m2": -0.43, "asymmetry": 0.0}}}, "ground_state": {"method": "r²SCAN+rVV10", "program": "dft", "energy_above_hull_meV_per_atom": 0, "magnetic_order": "none"}, "notes_on_the_results": {"notes": ["By Löwdin's projections, Br's p orbital along the axis of Vzz holds 1.80 electrons, and the two across it 1.80 each on average. These counts move charge from anions to cations, so they compare only between sites with like neighbours, and to about 0.03 electron. In our tests an imbalance of under 0.2 electron followed the gradient poorly."]}, "run_times": {"this_property": ["r²SCAN+rVV10 single point with electric field gradients (6 atoms, 256 k-points): 19 s on 4 vCPUs (Intel Xeon).", "r²SCAN+rVV10 single point (6 atoms, 256 k-points): 21 s on 4 vCPUs (Intel Xeon).", "Together these used 2.7 vCPU-minutes."]}}